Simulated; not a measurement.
{"formula": "KBaY(BO3)2", "space_group": "R3m", "property": "spin–orbit splittings at the band edges", "method": {"name": "r²SCAN with spin–orbit coupling", "program": "dft", "known_error": "In our tests on 11 semiconductors with no atom heavier than tellurium, r²SCAN's split-off energies were typically 5% under the measured ones (in Carrier and Wei, arXiv:cond-mat/0403409), while its gaps are usually too narrow, and its spin splittings have had only one test against measurement (Sakano et al., arXiv:1205.3005)."}, "notes": ["The bands, and so the gap, were made self-consistent with spin–orbit coupling, with no atom moved.", "The remaining notes are on the crystal's structure and ground state.", "The gap in r²SCAN is typically 20 to 30% too narrow, by our tests."], "values": {"r²SCAN_gap_without_the_coupling_eV": 4.75, "r²SCAN_gap_with_the_coupling_eV": 4.75, "valence_top_at": "Γ", "conduction_bottom_at": "Γ", "valence_spin_splitting_meV": 0, "valence_spin_splitting_coefficient_α_eV_Å": "under 0.05", "conduction_spin_splitting_meV": 0, "conduction_spin_splitting_coefficient_α_eV_Å": "under 0.05"}, "structure": {"cell": {"a": 5.437, "c": 17.707}, "sites": [["K", "3a", 0, 0, 0], ["Ba", "3a", 0, 0, 0.4289], ["Y", "3a", 0, 0, 0.2218], ["B", "3a", 0, 0, 0.634], ["B", "3a", 0, 0, 0.8092], ["O", "9b", 0.1465, 0.8535, 0.8087], ["O", "9b", 0.1865, 0.8135, 0.3002]], "relaxed_in": "r²SCAN", "starting_structure": "a calculated one from the Materials Project"}, "ground_state": {"method": "r²SCAN", "program": "dft", "energy_above_hull_meV_per_atom": 0, "magnetic_order": "none"}, "notes_on_the_results": {"notes": ["Without the coupling, neither edge is a threefold level that lies clear of the other bands, so no split-off energy is given.", "Spins at the valence edge: the band's two branches lie within 1 meV of each other. Near Γ they have no splitting that is linear in k, or one with a coefficient under 0.05 eV Å.", "Spins at the conduction edge: the band's two branches lie within 1 meV of each other. Near Γ they have no splitting that is linear in k, or one with a coefficient under 0.05 eV Å. The fit gives about 0.028, which is too small to be resolved here."]}, "run_times": {"this_property": ["r²SCAN+SOC single point with band energies (11 atoms, 108 k-points, with a search for the band edges over many further k-points): 31 s on 16 vCPUs (Intel Xeon)."]}}